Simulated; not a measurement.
{"formula": "Ca2RuPdN", "space_group": "P4/mmm", "property": "plasma frequency and Fermi velocity", "method": {"name": "r²SCAN", "program": "The DFT code and BoltzTraP2 26.3.1", "known_error": "In our tests on 28 metals, its plasma frequencies missed the measured ones by 13% in the median and were mostly too high, most of all in the magnets Fe and FeSn, at 1.7 and 2.6 times the measured."}, "notes": ["BoltzTraP2 interpolated the bands from 216 irreducible k-points. The sums over the Fermi surface are at 300 K, without spin–orbit coupling. The plasma frequency is Drude's, unscreened. All electrons are taken to have one mean free path λ, which isn't calculated. Correlations that make electrons heavier are left out."], "values": {"plasma_frequency_eV": 5.57, "rms_fermi_velocity_1e5_m_per_s": 7.32, "resistivity_times_mean_free_path_1e-16_ohm_m2": 11.9, "lowest_plasma_frequency_eV": 4.9, "highest_plasma_frequency_eV": 6.71, "resistivity_times_mean_free_path_along_best_axis_1e-16_ohm_m2": 8.19, "resistivity_times_mean_free_path_along_worst_axis_1e-16_ohm_m2": 15.4}, "structure": {"cell": {"a": 4.915, "c": 3.764}, "sites": [["Ca", "2e", 0, 0.5, 0.5], ["Ru", "1a", 0, 0, 0], ["Pd", "1c", 0.5, 0.5, 0], ["N", "1b", 0, 0, 0.5]], "relaxed_in": "r²SCAN", "starting_structure": "a calculated one from the Alexandria database"}, "ground_state": {"method": "r²SCAN", "program": "dft", "energy_above_hull_meV_per_atom": 105, "magnetic_order": "none"}, "notes_on_the_results": {"notes": ["The plasma frequency is 4.90 eV in the ab plane and 6.71 along c, with a root mean square of 5.57. On their own k-mesh, these sums have 0.40 states per eV and atom at the Fermi level.", "The resistivity times λ is 15.4 × 10⁻¹⁶ Ω m² in the ab plane and 8.19 along c, with a harmonic mean of 11.9."]}, "run_times": {"this_property": ["r²SCAN single point with band energies, 3 runs (5 atoms, 448 k-points): from 11 s (bands at 90 k-points) to 19 s (bands at 320 k-points) on 4 vCPUs (Intel Xeon), summing to 44 s.", "BoltzTraP2, band interpolation and Boltzmann transport, 2 runs (5 atoms, 5 bands): 6 s (90 irreducible k-points) and 6 s (216 irreducible k-points) on 4 vCPUs (AMD EPYC).", "Together these used 3.7 vCPU-minutes."]}}